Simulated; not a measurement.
{"defect": "interstitial H", "place": "2.4 Å into the amorphous Si₃N₄ from interface 2, amorphous Si₃N₄ over amorphous Al₂O₃", "stack": "amorphous Al₂O₃ on amorphous Si₃N₄", "series": ["interstitial H in a stack of amorphous Al₂O₃ on amorphous Si₃N₄, by its depth at interface 2, amorphous Si₃N₄ over amorphous Al₂O₃"], "model": "The clean cell has 256 atoms and is 11.0 × 11.0 Å in the plane. It repeats 12 Å of amorphous Si₃N₄ and 11 Å of amorphous Al₂O₃, with no vacuum. The periodic stack has 12 Å of amorphous Si₃N₄ and 11 Å of amorphous Al₂O₃, with two abrupt interfaces and no hydrogen. Both glasses were melted and quenched together, with walls to keep their atoms from mixing, on the learned potential NEP89, and then annealed on the learned potential PET-MAD, while a restraint kept the layers from polarising along the normal. This one was chosen from 8 that r²SCAN relaxed, by their energies, gaps, built-in fields and odd coordinations. r²SCAN aged it by keeping whichever of 280 local disturbances lowered it, and relaxed its atoms and its period at a fixed area. It keeps a mean in-plane compression of 3 GPa, the interfaces' own included. The disorder of so small a cell leaves a built-in field of about 0.4 V/nm in the amorphous Si₃N₄ and 0.8 V/nm in the amorphous Al₂O₃, in r²SCAN. It is one model of many possible local structures. Its offsets depend much on the model, and shouldn't be taken for a real stack's. It puts Al₂O₃'s conduction edge over 1 eV under Si₃N₄'s, where this study's stacks of each on Si imply about 0.3 eV.", "method": "Plane-wave PAW DFT in our DFT code, with waves that fade out about a cutoff of 510 eV and end at 561, the one k-point (¼, ¼, ¼) and 0.01 eV of Gaussian smearing. The meta-GGA r²SCAN and the screened hybrid HSE06 each relaxed all the atoms, at a fixed lattice. The learned potential PET-MAD, which knows no charge, relaxed 74 starts near this site and proposed 18 forms. Rough neutral single points, and then the relaxed states' orbitals, suggested which charges could be stable with the Fermi level between about -0.3 and 4.4 eV on HSE06's scale below. No charge past ±4 was tried, nor past ±2 in a cell that differs from the clean one only by an O atom or an added H. r²SCAN relaxed the likeliest forms, and some that were built by rule, with the charge +1, 0 or −1. In each charge that it held, it also relaxed any new form among the lowest two that another learned potential found from those forms and 32 or more distortions. That search had two rounds, whose starts and forms are counted together, repeats included. The second had more and other distortions, and handed up to twice as many forms to r²SCAN. HSE06 relaxed the lowest of them and further starts, with the charge +1, 0 or −1. Each charge's lowest state was then solved again, in every functional, with a free spin and a search for lower electronic states. A charge counts only if it stays at the defect. Its periodic images are removed by this study's own solution of Komsa and Pasquarello's model, with a Gaussian charge and a fitted dipole between layers of calculated permittivity, lined up at the far atoms. As a check, HSE06 relaxed each state again in a cell of twice the area, without that search. A layer's band edges are calculated apart, in the same functional on a k-mesh, and lined up by the potential at its inner atoms. They are the bulk material's, and lack a thin layer's confinement, though a monolayer's are those of the lone sheet. A crystal's have r²SCAN's shift from spin–orbit coupling, which nothing else has, and a glass's lie in the tails of its bands. No energy has vibrations or temperature.", "known_errors": "Against 10 measured levels of dangling bonds at Si and SiC under SiO₂, HSE06 was 0.58 eV off on average (28% of the gap). That failed our check, as it did no better between like cases than predicting no change. On Si its +1/0 levels were on average 0.31 eV too low (28%), and its 0/−1 levels 0.13 eV too high (12%). On SiC those of a C adatom over a second-layer C, which may not be the measured centre, were 2.01 eV too high (62%). Against 46 measured levels of main-group defects in bulk crystals, placed in the middle of such stacks' channels, HSE06 gave a value for 43, and was 0.13 eV off on average (7% of the gap). That missed our marks, but beat predicting no change between like cases. Against 24 measured levels of transition metals placed likewise, HSE06 was 0.18 eV off on average (13% of the gap). That passed our check. Against 9 measured levels in insulators, which are less surely assigned, HSE06 gave a value for 7, and was 0.54 eV off on average (8% of the insulator's calculated gap), mostly too low. That missed our marks, but beat predicting no change between like cases. Against 36 measured valence offsets at insulators, HSE06 was 0.73 eV off on average (36% of their size), mostly too low. That missed our marks, but beat predicting no change between like cases. HSE06's isotropic hyperfine couplings were a median of 22% from 9 measured ones. That missed our marks, but beat predicting no change between like cases. This stack's HSE06 barrier for electrons from amorphous Si₃N₄ into amorphous Al₂O₃, as a mean over its interfaces, is 1.60 eV (29% of the latter layer's calculated gap) under the difference of their measured barriers on Si, and has the opposite sign, so which side's band edge is the higher is probably wrong here. At the nitride's K centre (a dangling bond on Si with three N behind it), HSE06 had the neutral's spin on that Si, as measured, at 6 of 6 sites, and the measured negative U at 2 of 6 sites (with no value at 1). The mean of its two levels was 1.22 eV too low (27% of the gap). This is no independent check. A 4×4 k-mesh moved r²SCAN's formation energies of seven defects by up to 0.03 eV (about 1%) in a stack on Si that is 12 Å wide, and a Si vacancy's by 0.18 eV (about 5%) in one of 11 Å. The search for forms had one round unless the method says two, and it can miss a lower one, above all in a glass. After one round, a harder search put some charge over 0.1 eV lower in r²SCAN in 18 of 70 random defects, by 0.55 eV on average (19% of those formation energies) and up to 1.3. After two, a third round did so in 8 of 50 others, by 0.47 eV on average (23% of those formation energies) and up to 1.0. A state with fewer than two unpaired electrons had our DFT code's light search for lower electronic states, and its standard one lowered none of 180 such states. In 139 defects, VASP's r²SCAN levels on the same structures differed by 0.02 eV on average (0.8% of the first layer's HSE06 gap).", "notes": ["In a cell of twice the area, charge 0 and −1 relaxed to other bonds, which is part of its change there.", "In charge +1 it lies 3.5 Å into the amorphous Si₃N₄ from interface 2, amorphous Si₃N₄ over amorphous Al₂O₃.", "In HSE06 the conduction band of amorphous Al₂O₃ reaches into the gap of amorphous Si₃N₄, to 3.30 eV, so a level or a Fermi level over that lies in that band."], "conventions": "Edges, levels and orbitals count from each functional's own valence edge of amorphous Si₃N₄, where that layer comes nearest to the defect. A formation energy has the Fermi level there, and exchanges atoms with H₂ molecules. Atoms keep their numbers in the clean stack. The near atoms' places count from the defect's centre, with z across the layers. Each is at its periodic image nearest that, so a bond may cross the cell's edge. An IAO charge is an atom's charge in our DFT code's intrinsic atomic orbitals. A distortion includes any shift of whole layers against each other, which so small a cell can exaggerate.", "band_edges_eV": {"HSE06": {"amorphous Si₃N₄": {"valence": 0.0, "conduction": 4.44}, "amorphous Al₂O₃": {"valence": -2.13, "conduction": 3.3}}, "HISS": {"amorphous Si₃N₄": {"valence": 0.0, "conduction": 5.27}, "amorphous Al₂O₃": {"valence": -2.34, "conduction": 4.17}}, "TASK": {"amorphous Si₃N₄": {"valence": 0.0, "conduction": 4.51}, "amorphous Al₂O₃": {"valence": -2.09, "conduction": 4.03}}, "r²SCAN": {"amorphous Si₃N₄": {"valence": 0.0, "conduction": 3.55}, "amorphous Al₂O₃": {"valence": -1.91, "conduction": 2.46}}}, "lowest held charges as the Fermi level rises through the gap of amorphous Si₃N₄": {"HSE06": ["+1", "−1"], "HISS": ["+1", "−1"], "TASK": ["+1", "−1"], "r²SCAN": ["+1", "−1"]}, "charge_transition_levels": [{"charges": "+1/0", "eV": {"HSE06": 4.38, "HISS": 4.99, "TASK": 3.89}, "against amorphous Si₃N₄": {"in the gap": ["HSE06", "HISS", "TASK"]}, "in_HSE06": {"both_charges_can_be_the_lowest": false, "mass_weighted_distortion_angstrom_root_u": 9.5, "note": "The two charges differ in their bonds, so the distortion and any relaxation energy include that rebonding, which may have a barrier.", "from the edges of amorphous Si₃N₄, eV": {"over_valence": 4.38, "under_conduction": 0.06}, "from the edges of amorphous Al₂O₃, eV": {"over_valence": 6.52, "under_conduction": -1.08}, "eV in a cell of twice the area": 4.27}}, {"charges": "+1/−1", "eV": {"HSE06": 2.47, "HISS": 3.01, "TASK": 1.9, "r²SCAN": 1.76}, "against amorphous Si₃N₄": {"in the gap": ["HSE06", "HISS", "TASK", "r²SCAN"]}, "in_HSE06": {"both_charges_can_be_the_lowest": true, "mass_weighted_distortion_angstrom_root_u": 9.4, "note": "The two charges differ in their bonds, so the distortion and any relaxation energy include that rebonding, which may have a barrier.", "from the edges of amorphous Si₃N₄, eV": {"over_valence": 2.47, "under_conduction": 1.97}, "from the edges of amorphous Al₂O₃, eV": {"over_valence": 4.61, "under_conduction": 0.83}, "eV in a cell of twice the area": 2.4}}, {"charges": "0/−1", "eV": {"HSE06": 0.56, "HISS": 1.03, "TASK": -0.09}, "against amorphous Si₃N₄": {"in the gap": ["HSE06", "HISS"], "under the valence edge": ["TASK"]}, "in_HSE06": {"both_charges_can_be_the_lowest": false, "mass_weighted_distortion_angstrom_root_u": 1.8, "from the edges of amorphous Si₃N₄, eV": {"over_valence": 0.56, "under_conduction": 3.88}, "from the edges of amorphous Al₂O₃, eV": {"over_valence": 2.69, "under_conduction": 2.75}, "at the fixed atoms of charge 0": {"vertical_level_eV": 1.47, "relaxation_energy_eV": 0.91}, "eV in a cell of twice the area": 0.54}}], "U = E(q+1) + E(q−1) − 2E(q), in eV, by q": {"0": {"HSE06": -3.83, "HISS": -3.96, "TASK": -3.98}}, "charge_states": [{"charge": "+1", "formation_energy_eV": {"HSE06": -3.14, "HISS": -3.74, "r²SCAN": -2.41}, "in_HSE06": {"net_spin_moment_mu_B": 0, "atoms": [{"atom": "H257", "bonds_angstrom": {"N101": 1.012}, "iao_charge": 0.34}], "new_bonds_angstrom": {"N101–H257": 1.01}, "largest_move_of_a_host_atom_angstrom": {"within 5 Å": 0.12, "beyond": 0.06}, "included_correction_for_periodic_images_eV": 0.13, "near_atoms_angstrom": {"H257": [0.72, 1.48, 1.11], "N101": [0.1, 1.07, 1.8], "O206": [-0.1, 0.88, -2.12], "N124": [-2.38, -0.68, 0.32], "N62": [1.47, -1.33, 1.59], "Si2": [0.57, -0.6, -2.42], "N75": [2.07, -0.63, -1.58], "Si6": [0.52, -0.35, 2.65], "N58": [-0.48, -1.93, -1.96], "N61": [1.96, 2.17, -1.15], "Al141": [-2.42, -1.48, -1.42], "Si50": [2.94, 0.76, -1.09], "Si25": [-3.08, 0.9, 0.29], "Si52": [-2.39, -0.75, 2.06], "Si23": [-1.19, 1.98, 2.37], "Si13": [0.08, -3.2, -0.86], "N73": [-2.44, 2.19, -0.69]}}, "change of HSE06's formation energy in a cell of twice the area, eV": 0.02, "higher_forms_without_the_electronic_search": {"r²SCAN": [{"eV_higher": 1.3, "net_spin_moment_mu_B": 0, "new_bonds_angstrom": {"N124–H257": 1.04}}, {"eV_higher": 1.35, "net_spin_moment_mu_B": 0, "new_bonds_angstrom": {"N73–H257": 1.03}}, {"eV_higher": 1.4, "net_spin_moment_mu_B": 0, "new_bonds_angstrom": {"N61–H257": 1.05}}, {"eV_higher": 2.74, "net_spin_moment_mu_B": 0, "new_bonds_angstrom": {"O206–H257": 1.0}, "broken_bonds_angstrom": {"Al139–O193": 2.4}}]}}, {"charge": "0", "formation_energy_eV": {"HSE06": 1.24, "HISS": 1.25}, "in_HSE06": {"net_spin_moment_mu_B": 1, "atoms": [{"atom": "H257", "bonds_angstrom": {"Si2": 1.466}, "iao_charge": -0.16}, {"atom": "N101", "bonds_angstrom": {"Si23": 1.696, "Si6": 1.731}, "bond_angles_degrees": [116.4], "iao_charge": -0.78, "iao_charge_in_the_clean_stack": -1.16}, {"atom": "Si2", "bonds_angstrom": {"H257": 1.466, "O206": 1.67, "N75": 1.724, "N58": 1.753}, "bond_angles_degrees": [101.2, 108.8, 109.5, 110.2, 111.8, 114.8], "iao_charge": 1.38, "iao_charge_in_the_clean_stack": 1.65}, {"atom": "O201", "bonds_angstrom": {"Al171": 1.788, "Al163": 1.805, "Al165": 1.846}, "bond_angles_degrees": [100.3, 113.2, 114.2], "iao_charge": -0.91, "iao_charge_in_the_clean_stack": -0.88}, {"atom": "Al151", "bonds_angstrom": {"O208": 1.75, "O181": 1.822, "O185": 1.845, "O193": 1.917, "O238": 2.165}, "iao_charge": 1.34, "iao_charge_in_the_clean_stack": 1.29}, {"atom": "Al171", "bonds_angstrom": {"O201": 1.788, "O208": 1.799, "O197": 1.803, "O240": 1.804}, "bond_angles_degrees": [86.0, 101.6, 105.3, 107.2, 112.3, 141.0], "iao_charge": 1.36, "iao_charge_in_the_clean_stack": 1.37}, {"atom": "O202", "bonds_angstrom": {"Al140": 1.765, "Al170": 1.803, "Al136": 1.915}, "bond_angles_degrees": [94.1, 125.3, 135.9], "iao_charge": -0.88, "iao_charge_in_the_clean_stack": -0.87}], "new_bonds_angstrom": {"Si2–H257": 1.47, "Al165–O201": 1.85, "Al171–O201": 1.79}, "broken_bonds_angstrom": {"Si2–O201": 3.33, "Al151–O201": 2.79, "Al171–O202": 2.31}, "largest_move_of_a_host_atom_angstrom": {"within 5 Å": 1.18, "beyond": 0.54}, "hirshfeld_spins": {"N101": 0.68}, "hyperfine_couplings_MHz": [{"atom": "N101", "isotope": "N-14", "isotropic": 22.4, "principal_values": [-14.6, -13.9, 95.7]}, {"atom": "H257", "isotope": "H-1", "isotropic": 32.7, "principal_values": [23.8, 24.0, 50.5]}, {"atom": "Si2", "isotope": "Si-29", "isotropic": -33.9, "principal_values": [-42.6, -29.5, -29.5]}, {"atom": "Si23", "isotope": "Si-29", "isotropic": 39.6, "principal_values": [38.1, 40.0, 40.9]}], "localised_orbitals": [{"eV": 1.06, "spin": "down", "filling": 0.0, "share_on_the_near_atoms": 0.81, "largest_shares": {"N101": 0.62}}], "included_correction_for_periodic_images_eV": -0.07, "near_atoms_angstrom": {"H257": [0.0, 0.0, 0.0], "Si2": [0.33, -0.38, -1.38], "N101": [0.2, 1.17, 1.92], "O206": [-0.16, 0.98, -2.21], "N62": [1.46, -1.33, 1.6], "N124": [-2.45, -0.72, 0.33], "N75": [2.03, -0.58, -1.55], "N58": [-0.54, -1.84, -1.78], "Si6": [0.51, -0.36, 2.66], "N61": [1.97, 2.19, -1.22], "Si25": [-3.1, 0.87, 0.31], "Al141": [-2.51, -1.52, -1.41], "Si50": [2.96, 0.79, -1.11], "Si52": [-2.4, -0.8, 2.07], "N73": [-2.41, 2.16, -0.64], "Si23": [-1.22, 1.97, 2.41], "Si13": [0.02, -3.23, -0.89], "Al165": [-0.19, -2.91, -3.45], "O193": [0.95, 2.51, -3.9], "O201": [0.0, -1.42, -4.52], "O208": [-0.82, 0.77, -5.24], "Al151": [0.9, 1.13, -5.23], "Al136": [-3.91, -0.48, -3.82], "Al171": [-1.54, -0.87, -5.24], "O181": [2.69, 0.91, -4.99], "O240": [-2.96, -1.78, -4.59], "Al163": [1.2, -2.03, -5.72], "Al140": [-2.13, 1.9, -5.51], "O202": [-3.32, 0.61, -5.28], "O238": [1.28, -0.4, -6.72], "O185": [0.77, 2.63, -6.29], "O197": [-1.54, -1.39, -6.97], "Al170": [-4.85, 0.43, -6.21]}}, "change of HSE06's formation energy in a cell of twice the area, eV": -0.1}, {"charge": "−1", "formation_energy_eV": {"HSE06": 1.8, "HISS": 2.28, "r²SCAN": 1.11}, "in_HSE06": {"net_spin_moment_mu_B": 0, "atoms": [{"atom": "H257", "bonds_angstrom": {"Si2": 1.443}, "iao_charge": -0.12}, {"atom": "Si2", "bonds_angstrom": {"H257": 1.443, "O206": 1.682, "N75": 1.733, "N58": 1.76}, "bond_angles_degrees": [102.7, 108.0, 108.3, 111.3, 111.8, 114.5], "iao_charge": 1.34, "iao_charge_in_the_clean_stack": 1.65}, {"atom": "O201", "bonds_angstrom": {"Al171": 1.786, "Al163": 1.802, "Al165": 1.852}, "bond_angles_degrees": [100.6, 112.9, 114.8], "iao_charge": -0.91, "iao_charge_in_the_clean_stack": -0.88}, {"atom": "Al151", "bonds_angstrom": {"O208": 1.747, "O181": 1.819, "O185": 1.844, "O193": 1.899, "O238": 2.233}, "iao_charge": 1.35, "iao_charge_in_the_clean_stack": 1.29}, {"atom": "Al171", "bonds_angstrom": {"O201": 1.786, "O208": 1.803, "O240": 1.805, "O197": 1.806}, "bond_angles_degrees": [85.9, 101.3, 105.0, 106.5, 112.9, 141.4], "iao_charge": 1.35, "iao_charge_in_the_clean_stack": 1.37}, {"atom": "O202", "bonds_angstrom": {"Al140": 1.766, "Al170": 1.802, "Al136": 1.925}, "bond_angles_degrees": [94.1, 125.2, 135.8], "iao_charge": -0.88, "iao_charge_in_the_clean_stack": -0.87}], "new_bonds_angstrom": {"Si2–H257": 1.44, "Al165–O201": 1.85, "Al171–O201": 1.79}, "broken_bonds_angstrom": {"Si2–O201": 3.33, "Al151–O201": 2.8, "Al171–O202": 2.3}, "largest_move_of_a_host_atom_angstrom": {"within 5 Å": 1.19, "beyond": 0.55}, "included_correction_for_periodic_images_eV": 0.05, "near_atoms_angstrom": {"H257": [0.0, -0.06, -0.02], "Si2": [0.34, -0.39, -1.39], "N101": [0.15, 1.12, 1.85], "O206": [-0.15, 0.97, -2.24], "N62": [1.46, -1.33, 1.62], "N124": [-2.45, -0.7, 0.34], "N58": [-0.54, -1.86, -1.81], "N75": [2.05, -0.58, -1.58], "Si6": [0.49, -0.28, 2.64], "N61": [1.98, 2.19, -1.23], "Al141": [-2.5, -1.51, -1.39], "Si25": [-3.09, 0.89, 0.32], "Si52": [-2.38, -0.74, 2.08], "Si50": [2.96, 0.78, -1.12], "Si23": [-1.1, 1.98, 2.36], "N73": [-2.42, 2.17, -0.67], "Si13": [0.03, -3.23, -0.89], "Al165": [-0.19, -2.92, -3.45], "O193": [0.95, 2.52, -3.89], "O201": [0.0, -1.43, -4.53], "O208": [-0.81, 0.77, -5.24], "Al151": [0.89, 1.15, -5.19], "Al136": [-3.91, -0.48, -3.81], "Al171": [-1.55, -0.88, -5.23], "O181": [2.68, 0.91, -4.99], "O240": [-2.97, -1.79, -4.6], "Al163": [1.21, -2.03, -5.73], "Al140": [-2.13, 1.9, -5.52], "O202": [-3.31, 0.6, -5.29], "O185": [0.76, 2.63, -6.28], "O238": [1.29, -0.42, -6.74], "O197": [-1.54, -1.4, -6.96], "Al170": [-4.85, 0.43, -6.21]}}, "change of HSE06's formation energy in a cell of twice the area, eV": -0.11, "higher_forms_without_the_electronic_search": {"r²SCAN": [{"eV_higher": 1.41, "net_spin_moment_mu_B": 0, "new_bonds_angstrom": {"Si25–H257": 1.63, "Al141–H257": 1.77, "Al162–H257": 1.79, "Al171–O247": 1.91}, "broken_bonds_angstrom": {"Al141–O247": 2.58}}, {"eV_higher": 1.78, "net_spin_moment_mu_B": 0, "new_bonds_angstrom": {"Si13–H257": 1.46}, "broken_bonds_angstrom": {"Si13–N86": 2.6}}, {"eV_higher": 1.82, "net_spin_moment_mu_B": 0, "new_bonds_angstrom": {"Si54–H257": 1.47, "Al140–O185": 2.04, "Al151–O206": 1.85, "Al162–H257": 1.91, "Al169–O250": 2.24}, "broken_bonds_angstrom": {"Al151–O185": 2.66, "Al151–O238": 2.97}}, {"eV_higher": 2.17, "net_spin_moment_mu_B": 0, "new_bonds_angstrom": {"Si19–H257": 1.53, "Si53–H257": 1.79}}, {"eV_higher": 3.0, "net_spin_moment_mu_B": 0, "new_bonds_angstrom": {"Si23–H257": 1.77, "Si25–H257": 1.56}}, {"eV_higher": 3.33, "net_spin_moment_mu_B": 0, "new_bonds_angstrom": {"Si50–H257": 1.5}, "broken_bonds_angstrom": {"Al175–O196": 2.53}}]}}], "charges_tried_and_not_held": {"r²SCAN": {"0": "the charge or a change of bonds went elsewhere in the stack"}}, "agreement_of_the_functionals": {"formation_energies_of_one_sign": "3 of 3"}, "run_times": ["r²SCAN relaxation in our DFT code (256 atoms): 40 s on 16 vCPUs (AMD EPYC).", "search of the defect's forms with the learned potential PET-MAD, 2 runs (257 atoms): 405 to 425 s each on 16 vCPUs (Intel Xeon).", "r²SCAN single point with a search for lower states in our DFT code (256 atoms): 75 s on 16 vCPUs (AMD EPYC).", "r²SCAN rough single points on the proposed forms in our DFT code, 4 runs (257 atoms): 28 to 98 s each on 16 vCPUs (AMD EPYC 9755).", "r²SCAN relaxation in our DFT code, 20 runs (256 to 257 atoms): 10 to 21 s each on one H100.", "relaxations with a learned potential, and not DFT, 4 runs (257 atoms): 9 to 16 s each on one shared H100.", "r²SCAN single point with a search for lower states in our DFT code, 3 runs (257 atoms): 10 s each on one H100.", "HSE06 relaxation in our DFT code (256 atoms): 243 s on 16 vCPUs (AMD EPYC).", "HSE06 single point with a search for lower states in our DFT code (256 atoms): 25 s on one H200.", "HSE06 relaxation in our DFT code, 6 runs (257 to 513 atoms): 13 to 68 s each on one H100.", "HSE06 single point with a search for lower states in our DFT code, 4 runs (257 atoms): 26 to 34 s each on one H100.", "HISS single point with a search for lower states in our DFT code, 3 runs (257 atoms): 40 to 47 s each on one H100.", "HISS single point with a search for lower states in our DFT code (256 atoms): 45 s on one H200.", "TASK single point with a search for lower states in our DFT code, 3 runs (257 atoms): 10 to 13 s each on one H100.", "TASK single point with a search for lower states in our DFT code (256 atoms): 76 s on 16 vCPUs (AMD EPYC).", "HSE06 relaxation in our DFT code (512 atoms): 19 s on one H200."]}